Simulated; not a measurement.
{"formula": "SrPdSn3", "space_group": "I4mm", "property": "electric field gradients and quadrupole couplings", "method": {"name": "r²SCAN", "program": "dft", "known_error": "In our tests on 74 crystals, 83 quadrupole couplings of various elements lay typically 10% from the measured ones, and within 25% four times in five, though small ones can be far off."}, "notes": ["The gradients are for atoms at rest. Vzz is the tensor's principal value of largest size. A coupling is the size of eQVzz/h, for the isotope's tabulated quadrupole moment Q (Stone, IAEA, INDC(NDS)-0833, 2021). A site's number counts its element's sites in the structure's order.", "Spin–orbit coupling is left out, which can move the gradients at and beside Sn. In our tests it moved some heavy elements' by next to nothing, and Bi's in Bi₂Se₃ by over half."], "caution": "Some of these results are doubtful; see the notes after them.", "values": {"sites": {"Sr": {"Vzz_1e21_V_per_m2": 1.53, "asymmetry": 0.0, "Vzz_axis": "along c", "isotope": "87Sr", "quadrupole_coupling_size_MHz": 11.3, "highest_NQR_line_MHz": 1.88}, "Pd": {"Vzz_1e21_V_per_m2": null}, "Sn1": {"Vzz_1e21_V_per_m2": -9.63, "asymmetry": 0.0}, "Sn2": {"Vzz_1e21_V_per_m2": 16.4, "asymmetry": 0.14}}}, "structure": {"cell": {"a": 4.831, "c": 11.287}, "sites": [["Sr", "2a", 0, 0, 0], ["Pd", "2a", 0, 0, 0.3533], ["Sn", "2a", 0, 0, 0.5847], ["Sn", "4b", 0, 0.5, 0.2497]], "relaxed_in": "r²SCAN", "starting_structure": "a measured one from the Crystallography Open Database"}, "ground_state": {"method": "r²SCAN", "program": "dft", "energy_above_hull_meV_per_atom": 0, "magnetic_order": "none"}, "notes_on_the_results": {"notes": ["In 10²¹ V/m², Vzz comes out as −2.37 (asymmetry 0.00) at Pd. That isn't given as a value, since it's what is left of large parts that cancel, on which our codes have disagreed.", "At Sn1 and Sn2, a coarser mesh of k-points may change the gradient by up to a quarter, or by 0.04 × 10²¹ V/m² where it is small."]}, "run_times": {"this_property": ["r²SCAN single point with electric field gradients, 2 runs (5 atoms): 23 s (1,600 k-points) and 39 s (3,200 k-points) on 4 vCPUs (AMD EPYC)."]}}